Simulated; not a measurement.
{"formula": "Zn2Ge3O8", "space_group": "P4_332", "property": "surface energy and band edges", "of": {"face": "(1 0 0)", "termination": "half a plane of Zn, with Ge3O8 at 1.05 Å, 2 Zn at 2.07 Å, Ge3O8 at 3.10 Å, 2 Zn at 4.13 Å, Ge3O8 at 5.16 Å and 2 Zn at 6.18 Å beneath it as cut"}, "method": {"name": "r²SCAN on a slab, with HSE06 for the band edges that are marked so", "program": "dft", "known_error": "In our tests on ten faces, ionisation energies were on average 0.4 eV off in HSE06 and 0.8 in r²SCAN, and up to 1.1 and 1.7 too low (MgO), and seven faces' affinities 0.3 and 0.4 eV off on average, and up to 0.9 and 1.2; the surface energy is untested."}, "notes": ["The band edges are the crystal's own, and leave out the face's states in the gap.", "The cut leaves half of one plane on each side, and a face that ends in a whole plane can have very different values.", "The cut breaks 8.9 Ge–O (1.82 to 1.98 Å) and 5.9 Zn–O (1.94 Å) bonds per nm², for the two new faces together.", "The slab is bare and stoichiometric. A learned potential (PET-OMat) chose its cut and starting positions, from which r²SCAN relaxed it, with its middle held. A reconstruction may have been missed.", "The remaining notes are on the crystal's structure and ground state.", "The gap in r²SCAN is typically 20 to 30% too narrow, by our tests."], "caution": "Some of these results are doubtful; see the notes after them.", "values": {"surface_energy_J_per_m2": 1.2, "ionisation_energy_eV": 7.96, "electron_affinity_eV": 4.61, "ionisation_energy_hse06_eV": 8.81, "electron_affinity_hse06_eV": 4.23, "gap_at_face_eV": 2.62, "filled_surface_states_above_valence_top_eV": 0.73, "tensile_surface_stress_averaged_over_directions_N_per_m": 0.9, "outer_atoms_move_out_from_slab_middle_A": {"Zn": -0.31}}, "structure": {"cell": {"a": 8.217}, "sites": [["Zn", "8c", 0.0026, 0.0026, 0.0026], ["Ge", "12d", 0.125, 0.3714, 0.8786], ["O", "8c", 0.3877, 0.3877, 0.3877], ["O", "24e", 0.0986, 0.1394, 0.3959]], "relaxed_in": "r²SCAN", "starting_structure": "a calculated one from the Materials Project", "slab": {"atoms": 156, "thickness_A": 24.6, "surface_cell": {"a": 8.22, "b": 8.22, "gamma": 90.0}}}, "ground_state": {"method": "r²SCAN", "program": "dft", "energy_above_hull_meV_per_atom": 5, "magnetic_order": "none"}, "notes_on_the_results": {"notes": ["Relaxing forms new Zn–O bonds of 1.93 Å in place of severed ones.", "It moves O atoms by up to 1.1 Å, so the values are of a face that has rearranged, and may no longer end as it was cut.", "Another cut of this face gives 1.16 J/m²."]}, "run_times": {"this_property": ["The learned potential PET-OMat, first guess at the structure, which DFT may not use (52 atoms): 8 s on 4 vCPUs (Intel Xeon).", "The learned potential PET-OMat, screening and relaxations of candidate slabs, 5 runs: from 8 s (at most 128 atoms) to 4.8 min (at most 128 atoms, 1 face) on 16 vCPUs, summing to 16 min.", "r²SCAN relaxation in a fixed cell, 12 runs (cell with vacuum): from 44 s (104 atoms, 4 k-points, 6 steps) to 3.3 min (156 atoms, 4 k-points, 6 steps) on 16 vCPUs, summing to 20 min.", "r²SCAN single point, 18 runs (cell with vacuum): from 26 s (104 atoms, 4 k-points) to 5.4 min (260 atoms, 6 k-points) on 16 vCPUs (AMD EPYC), summing to 27 min.", "r²SCAN single point, 3 runs (52 atoms): from 26 s (3×3×3 k-mesh) to 73 s (42 k-points) on 4 vCPUs (AMD EPYC), summing to 2.6 min.", "r²SCAN single point with band energies, 6 runs (cell with vacuum): from 2.6 min (156 atoms, 6 k-points, bands at 14 k-points) to 12 min (260 atoms, 6 k-points, bands at 10 k-points) on 16 vCPUs (AMD EPYC), summing to 37 min.", "r²SCAN single point with band energies (52 atoms, 3×3×3 k-mesh, bands at 1 k-point): 26 s on 4 vCPUs (AMD EPYC).", "HSE06 single point with band energies (52 atoms, 3×3×3 k-mesh, bands at 1 k-point): 52 s on 32 vCPUs (AMD EPYC).", "HSE06 single point, 6 runs (cell with vacuum): from 20 min (104 atoms, 4 k-points) to 8.4 h (156 atoms, 2 k-points) on 32 vCPUs, summing to 13 h.", "Together these used 454 vCPU-hours.", "These runs were for 6 cuts of its faces together."]}}